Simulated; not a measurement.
{"formula": "MnNb2O6", "space_group": "Pbcn", "property": "the electronic and static permittivities, Born charges and optical vibrations at Γ", "method": {"name": "the dielectric response, starting from the crystal as relaxed in PBE+U (U = 3.9 eV on Mn)", "program": "our DFT code", "run_in": "PBE+U", "as_run": ["Our DFT code calculated the response to a field and the vibrations at Γ by perturbation theory in PBE+U, for the relaxed crystal, in its magnetic order."], "by_quantity": ["birefringence: PBE+U, of the electrons alone, at long wavelengths; in size", "refractive index: PBE+U, of the electrons alone, at long wavelengths"], "in_general": "Perturbation theory gives the electronic permittivity and, except in most magnets, the Born charges. Where it can't take the ground state's functional, another stands in. Harmonic vibrations give the ions' part. Against measurements, r²SCAN's electronic permittivity was typically 5% off (HSE06's 2%), at worst 31% high or 66% low, and the top frequency 3%. Across 120 crystals, r²SCAN's static permittivity was typically 4% off below 20, and 21% above. Our DFT code gives the electrons' response and force constants. A repeat uses VASP. Our own scripts take slopes where runs give only forces or Berry phases, impose symmetry and sum rules, find the modes, and apply Gonze and Lee's formulas."}, "notes": ["Our DFT code calculated the response to a field and the vibrations at Γ by perturbation theory in PBE+U, for the relaxed crystal, in its magnetic order."], "values": {"electronic_permittivity": 5.36, "static_permittivity": 25.8, "refractive_index": 2.316, "birefringence": 0.143, "lowest_optical_vibration_at_Γ_in_cm⁻¹": 60, "highest_vibration_at_Γ_without_the_longitudinal_shift_in_cm⁻¹": 845, "highest_vibration_at_Γ_with_the_longitudinal_shift_in_cm⁻¹": 846}, "structure": {"cell": {"a": 14.606, "b": 5.879, "c": 5.122}, "sites": [["Mn", "4c", 0, 0.1797, 0.25], ["Nb", "8d", 0.1627, 0.3193, 0.7605], ["O", "8d", 0.0823, 0.1201, 0.9022], ["O", "8d", 0.1001, 0.4018, 0.4425], ["O", "8d", 0.2448, 0.369, 0.0883]], "relaxed_in": "PBE+U (U = 3.9 eV on Mn)", "starting_structure": "a measured one from the Crystallography Open Database"}, "notes_on_the_results": {"notes": ["Electronic permittivity ε∞, with the ions held: 5.26 along a, 5.08 along b and 5.75 along c, with a mean of 5.36. Well below the gap and above the vibrations, the mean gives a refractive index of 2.316, and the birefringence is 0.143.", "Born charges in e, as means over directions: Mn +2.99 (principal values +2.62, +2.64 and +3.70), Nb +5.96 (principal values +4.84, +5.96 and +7.08), O1 −2.22 (principal values −4.08, −1.49 and −1.10), O2 −2.56 (principal values −4.24, −2.33 and −1.12), O3 −2.67 (principal values −4.76, −2.37 and −0.86).", "Static permittivity, with the ions free and the cell held: 19.9 along a, 22.7 along b and 34.8 along c, with a mean of 25.8. Of the 20.4 that the ions add to the mean, 6.62 comes from the vibration at 206 cm⁻¹ (kinetic energy 65% O, 21% Mn and 14% Nb) and 1.86 from that at 226 cm⁻¹ (53% Nb and 46% O). The lowest vibration that adds 0.1 or more is at 116 cm⁻¹ (65% Nb and 31% Mn), and adds 0.15. The polar vibrations' mean frequency, weighted by what each adds and taken over inverse squares, is 215 cm⁻¹.", "Optical vibrations at Γ, without the longitudinal shift, run from 60 to 845 cm⁻¹, and number 105. The lowest one's kinetic energy is 70% Nb and 29% O, and the highest one's 86% O and 14% Nb. With the field that a long polar wave brings, the highest frequency in any direction is 846 cm⁻¹."]}, "run_times": {"this_calculation": ["Our DFT code, PBE+U DFPT Γ-point phonons, permittivity and Born charges with their ground state (36 atoms, 24 k-points, 96-point k-mesh for the field's response in a reduced basis, spin-polarised): 31 min on 16 vCPUs (AMD EPYC)."]}}